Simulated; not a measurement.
{"formula": "AgBiSCl2", "space_group": "Cmcm", "property": "relaxed structure and formation energy", "method": {"name": "r²SCAN", "program": "dft", "known_error": "On oxides and halides in our tests, it missed measured formation enthalpies by 0.07 eV per atom and volumes by 1% on average. Its competing phases and elements may have used any of our builds. Put on one zero, their energies agreed within 0.13 meV per atom in nine of ten, but about one magnetic run in fifty ended in another state."}, "notes": ["A learned potential took the relaxation's first steps, and DFT finished it. No distortion of lower symmetry was looked for, except any that an order of spins or orbitals brings, so the crystal may be unstable against one.", "The values with spin–orbit coupling rest on a further run, with no atom moved. All the others leave it out. In our tests on four compounds of Pb, formation energies lay 0.12 eV per atom below measured enthalpies on average without the coupling, and 0.03 below with it.", "The hull is built from a list of measured and predicted phases of these elements, in the same method. Most of those were relaxed by a learned potential and then loosely by DFT, which in a few left the potential's cell as it was.", "In our tests the cohesive energies of 22 transition metals missed by 0.4 eV per atom on average, and a compound carries its elements' errors in proportion.", "Without spin–orbit coupling, which lowers free atoms of Tl, Pb, Bi and Po, the cohesive energy is too high.", "Our list of phases has no other structure of this formula, so none was compared.", "r²SCAN puts Cu's and Ag's filled d levels too high, so such a compound's gap is typically 1 to 2 eV too narrow, and can close.", "With spin–orbit coupling a gap in r²SCAN is usually too narrow, so it needn't be nearer the real one than the gap without."], "values": {"formation_energy_eV_per_atom": -0.761, "energy_above_hull_meV_per_atom": 0, "cohesive_energy_eV_per_atom": 2.9, "band_gap_eV": 1.32, "gap_is_direct": true, "least_direct_gap_eV": 1.32, "density_g_per_cm3": 5.73, "volume_Å3_per_atom": 24.34, "magnetic_order": "none", "formation_energy_with_spin_orbit_eV_per_atom": -0.69, "band_gap_with_spin_orbit_eV": 0.93, "least_direct_gap_with_spin_orbit_eV": 0.93, "dimensions_of_bonding": 3, "is_polar": false, "nearest_neighbours_Å": {"Ag–S": 2.46, "Bi–S": 2.68, "Bi–Cl": 2.81}, "neighbours": {"Ag": "2 S at 2.46 Å (180° apart) and 4 Cl at 3.01 Å [AgS₂Cl₄ octahedron, uneven bonds, angles 80 to 100°]", "Bi": "2 S at 2.68 Å and 6 Cl (2 at 2.81 and 4 at 3.19 Å)", "S": "2 Ag at 2.46 Å and 2 Bi at 2.68 Å", "Cl": "3 Bi (1 at 2.81 and 2 at 3.19 Å) and 2 Ag at 3.01 Å"}, "lowest_mixture_of_other_formulas": [{"formula": "Ag2Bi2S3Cl2", "space_group": "P-1", "share_of_atoms": 0.491, "formation_energy_eV_per_atom": -0.579, "structure_is_from": "the Materials Project"}, {"formula": "BiCl3", "space_group": "Cmc2_1", "share_of_atoms": 0.364, "formation_energy_eV_per_atom": -1.15, "structure_is_from": "our own calculations"}, {"formula": "Ag5S2Cl", "space_group": "Pna2_1", "share_of_atoms": 0.145, "formation_energy_eV_per_atom": -0.263, "structure_is_by_analogy": true}], "energy_above_that_mixture_meV_per_atom": -21}, "measured": ["Measured at an unlisted temperature: a = 3.971 Å, b = 13.712 Å and c = 8.824 Å (Ruck et al., Zeitschrift für anorganische und allgemeine Chemie, 2003; COD 1509234). The relaxed volume is 1.3% larger. In the measured cell, the relaxed fractional coordinates put every atom within 0.02 Å of its measured place.", "Measured: volume 24.02 Å³/atom (diffraction)."], "structure": {"cell": {"a": 4.022, "b": 13.846, "c": 8.741}, "sites": [["Ag", "4a", 0, 0, 0], ["Bi", "4c", 0, 0.2911, 0.25], ["S", "4c", 0, 0.9186, 0.25], ["Cl", "8f", 0, 0.3427, 0.5614]], "relaxed_in": "r²SCAN", "before_relaxation": {"source": "a measured one from the Crystallography Open Database", "space_group": "Cmcm", "cell": {"a": 3.971, "b": 13.712, "c": 8.824}, "sites": [["Ag", "4a", 0, 0, 0], ["Bi", "4c", 0, 0.2915, 0.25], ["S", "4c", 0, 0.919, 0.25], ["Cl", "8f", 0, 0.3438, 0.5621]]}}, "notes_on_the_results": {"notes": ["Through its 2 S and 4 Cl, Ag shares edges with 2 Ag and 6 Bi, and corners with 2 Ag (Ag–S–Ag 125°) and 4 Bi. Through its 2 S and 6 Cl, Bi shares faces with 2 Bi, edges with 6 Ag and 4 Bi, and corners with 4 Ag.", "The formation energy is relative to fcc Ag, rhombohedral Bi, orthorhombic S₈ and Cl₂ molecules.", "The relaxed crystal is itself among the listed phases, one from the Materials Project, and the Materials Project or the COD lists a sample in its space group.", "No moments survive from a start with parallel spins.", "The band gap is direct, at the zone-boundary point k = (0, 1, 0). Here k is in the reciprocal axes of the conventional cell."]}, "run_times": {"relaxation_and_ground_state": ["r²SCAN single point, 2 runs (10 atoms): 7 s (45 k-points) and 11 s (40 k-points, spin-polarised) on 4 vCPUs (AMD EPYC).", "r²SCAN relaxation (10 atoms, 40 k-points, 7 steps): 17 s on 4 vCPUs (AMD EPYC).", "r²SCAN relaxation (10 atoms, 162 k-points, 2 steps): 8 s on 16 vCPUs (AMD EPYC).", "r²SCAN single point with band energies, 2 runs (10 atoms, 40 k-points): 8 s (bands at 4 k-points) and 15 s (bands at 64 k-points) on 4 vCPUs (AMD EPYC).", "r²SCAN+SOC single point with band energies, 2 runs (10 atoms, 45 k-points): 8 s (bands at 11 k-points) and 8 s (with a search for the band edges over many further k-points) on 16 vCPUs (AMD EPYC).", "Together these used 10 vCPU-minutes."]}}